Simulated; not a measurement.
{"formula": "NdTeO3Br", "space_group": "P4/nmm", "property": "effective masses", "method": {"name": "r²SCAN+rVV10 without spin–orbit coupling or phonons, as the bare bands' conductivity masses, averaged over each edge's carriers at 300 K", "program": "Our DFT code and BoltzTraP2 26.3.1"}, "notes": ["A carrier's mass is the harmonic mean over directions.", "The distance to the next band is the least at one k-point, among the states within 0.1 eV of the edge.", "Spin–orbit coupling on its heavy atoms can change the masses markedly.", "Real 4f levels, which are left out, can lie within the gap, and then take the place of a band edge.", "Values are capped at 50 mₑ. A heavier mass is only rough, and the interpolation's noise can make it far too light.", "Coordinates of k are in the reciprocal axes of the conventional cell.", "The remaining notes are on the crystal's structure and ground state.", "Nd is calculated as trivalent, with its 4f electrons held in the core, so their moment and levels are left out. Its PAW file is pslibrary's, regenerated with an added f projector that was set by agreement with VASP.", "The ground state's values with spin–orbit coupling are our DFT code's without it, plus the changes that VASP finds in r²SCAN, since our DFT code can't add it with our PAW files that hold 4f electrons in the core."], "caution": "Some of these results are doubtful; see the notes after them.", "structure": {"origin_choice": 2, "cell": {"a": 3.881, "c": 26.481}, "sites": [["Nd", "2c", 0.25, 0.25, 0.0471], ["Nd", "2c", 0.25, 0.25, 0.709], ["Te", "2c", 0.25, 0.25, 0.2056], ["Te", "2c", 0.25, 0.25, 0.3867], ["Br", "2c", 0.25, 0.25, 0.5488], ["Br", "2c", 0.25, 0.25, 0.8916], ["O", "2a", 0.75, 0.25, 0], ["O", "2c", 0.25, 0.25, 0.2803], ["O", "4f", 0.75, 0.25, 0.2239], ["O", "4f", 0.75, 0.25, 0.3518]], "relaxed_in": "r²SCAN+rVV10", "starting_structure": "a calculated one from the Materials Project"}, "values": {"electron_mass_mₑ": 0.23, "electron_masses_by_direction_mₑ": {"in the ab plane": 0.16, "along c": "over 50"}, "electron_density_of_states_mass_mₑ": 0.36, "effective_density_of_conduction_states_at_300_K_per_cm3": 5.4e+18, "conduction_bottom_at": "Γ", "distance_to_the_next_conduction_band_eV": 0.53, "hole_mass_mₑ": 1.6, "hole_masses_by_direction_mₑ": {"in the ab plane": 1.1, "along c": "over 50"}, "hole_density_of_states_mass_mₑ": 6.7, "effective_density_of_valence_states_at_300_K_per_cm3": 4.4e+20, "valence_top_at": "near k = (0.24, 0.24, 0)", "distance_to_the_next_valence_band_eV": 0.0}, "ground_state": {"method": "r²SCAN+rVV10", "program": "our DFT code", "energy_above_hull_meV_per_atom": 102, "magnetic_order_without_4f_moments": "none"}, "notes_on_the_results": {"notes": ["Electrons, whose edge lies at Γ: 0.16 mₑ in the ab plane and 60 along c, with a harmonic mean of 0.23. Their density-of-states mass, with all bands and valleys, is 0.36 mₑ. At the edge's own wavevector, the next band lies 0.61 eV higher. Among the states within 0.1 eV of the edge, that vertical distance falls to about 0.53 eV.", "Holes, whose edge lies at a point near k = (0.24, 0.24, 0): 1.09 mₑ in the ab plane and 480 along c, with a harmonic mean of 1.64. Their density-of-states mass, with all bands and valleys, is 6.75 mₑ. At the edge's own wavevector, the next band lies 0.08 eV lower. Among the states within 0.1 eV of the edge, that vertical distance falls to zero.", "HSE06 puts the valence top near k = (0.43, 0, 0), so the holes' masses may differ from these.", "The gap of these bands, 0.59 eV, is well under HSE06's with spin–orbit coupling, 1.04, so a light band's mass is probably too light.", "The remaining notes are on the crystal's structure and ground state.", "Another structure of this formula, one built by analogy with a form of HoTeClO₃, in space group Pnma, lies 85 meV per atom below the crystal.", "At its size, the gap in r²SCAN+rVV10 is typically 20 to 40% too narrow, by our tests, and can be under half the real one."], "on_the_method": {"known_error": "These bands' gap is far from HSE06's, which our tests don't cover, and a light band's mass can then be off by a factor of two or more."}}, "run_times": {"this_property": ["Our DFT code, r²SCAN+rVV10 single point with band energies, 6 runs (24 atoms, 64 k-points): from 17 s (bands at 25 k-points) to 48 s (bands at 251 k-points) on 16 vCPUs (AMD EPYC), summing to 3.3 min.", "Our DFT code, r²SCAN+rVV10 single point with band energies (24 atoms, 64 k-points, bands at 1 k-point): 22 s on 4 vCPUs (AMD EPYC).", "BoltzTraP2, band interpolation and Boltzmann transport (24 atoms, 7 bands, 610 irreducible k-points): 10 s on 4 vCPUs (AMD EPYC).", "Together these used 55 vCPU-minutes."]}}